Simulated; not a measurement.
{"fragment": "H", "formula": "H", "covered_by": "acac*, 5 in the cell, or 3.1 a nm²", "abbreviations": {"acac": "acetylacetonate, C5H7O2"}, "face": "Ir(111)", "about": "Part of a network of reactions for the thermal atomic layer deposition of Ir on itself. The slab was cut from the crystal at rev-vdW-DF2's lattice (a = 3.859 Å), and is 11.1 Å thick, with its lowest 67% of atoms held. In rev-vdW-DF2's tests of this slab with Cl, CO and an adatom, a finer k-mesh than the energies' moved an energy of adsorption by up to 0.02 eV (1.0%), a wider cell (where the site was the same) by 0.05 eV (2.3%), and more held layers by 0.06 eV (2.9%), where the percentages are of those energies' mean size.", "method": "Plane-wave PAW DFT in our DFT code. rev-vdW-DF2 made the structures and vibrations, from starts that learned potentials proposed, and r²SCAN+rVV10, optB88-vdW and RPBE are single points on those structures. optB88-vdW is close kin to rev-vdW-DF2, so their agreement shows little. RPBE has no dispersion, so it binds large fragments too weakly, to the slab and to each other. A star marks what is adsorbed. Energies are electronic, with no zero-point energy unless they say so. PET-MAD ran with D3 dispersion. The slab is Ir150, with its lowest 100 atoms held, in a cell of 1.61 nm² by 30 Å, with a dipole correction. Its k-mesh is 2×2 shifted for structures and 3×3 shifted for energies, which are extrapolated from a Gaussian smearing of 0.2 eV. Each energy had a search for lower electronic states. rev-vdW-DF2's also tested for a magnet, and the other methods have spin only where it found one. In a bond or a structure the slab's atoms are marked (s) and the layer's (l), and z is from the slab's highest atom under the layer alone. Atoms count as bonded within 1.22 times the sum of their covalent radii plus 0.1 Å, and hollows of different stacking aren't told apart. Wavenumbers are with the slab held still, so by the reduced mass the stretch of a bond to one of its atoms is too low, by up to about half where that atom is much the lighter. The layer is held still too, so the stretch of a heavy atom's bond to one of its light atoms can be several times too low. The layer's copies are spectators, and whatever the equation names is added to them. Every structure has that same count, which stay whole on the slab but are arranged anew, and its energy is taken against the layer alone, as its own search arranged it, which needn't be the lowest way. What is added can squeeze the spectators into the rest of a small cell, which can cost more than on a wide face at this coverage. Only a metal atom that is added, bare or in a complex, may bond to spectators, and not if one of its ligands is their like. Any other bond to one counts as another species, and so as another step. Whether such a layer would form, or last at a process's temperature, isn't tested here.", "the_layer_alone_in_rev-vdW-DF2": {"copies_by_their_bonds": {"C to 1 Ir; O to 1 Ir (×2)": 3, "C to 1 Ir (×2); O to 1 Ir (×2)": 2}}, "known_errors": ["Against 9 binding energies of H, O and small molecules on Ru, Rh and Ir, derived from measurements, the mean absolute error was 0.33 eV (29% of the mean size) in rev-vdW-DF2, 0.49 (43%) in r²SCAN+rVV10, 0.33 (29%) in optB88-vdW and 0.29 (25%) in RPBE. In rev-vdW-DF2, all of them were too strong. RPBE's error is mostly that of NH₃ and two alkanes, which it binds too weakly or not at all. In rev-vdW-DF2, 7 differences between them of over 0.2 eV (0.61 on average) were 25% off, and 100% had the right sign. So rev-vdW-DF2 missed our pass mark (0.2 eV and 25%, with differences under 50% off and 85% right in sign). Trends between faces are barely tested. No measured case had a halogen, a precursor or a large ligand, or was on Mo or a compound.", "That check is of clean faces. Among spectators only two values were checked, water's binding among O on Ru and CO's barrier to burning among O on Rh (with 0.44 of a layer, against the measured 0.5), and the mean absolute error was 0.18 eV (20% of the mean size) in rev-vdW-DF2, 0.33 (37%) in r²SCAN+rVV10, 0.18 (21%) in optB88-vdW and 0.27 (30%) in RPBE. These are too few for a pass.", "A lower arrangement may exist. A fragment that is no step's reactant has seldom had such a start.", "Of 161 random states and tops on covered faces, a search twice as long from another seed found one lower by over 0.1 eV for 29 (18%), by 1.12 eV at most, and only a higher one for 25. It found one for 1 of the 2 that had none.", "In 14 random cases with no spin in the narrower cells, VASP's r²SCAN+rVV10 gave the saddles' heights over their two ends within 0.008 eV of this program's on average (1.0% of their mean size), and 0.04 eV at worst."], "search": "The learned potential PET-MAD relaxed 56 starts, and then 32 changes to the lowest. Some were set aside, as it bonded to a spectator (4 starts). Another learned potential relaxed the lowest again. DFT relaxed 4 of the proposed structures.", "reaction": "0.5 H2(g) → H*", "its_energy_eV": {"covered": {"rev-vdW-DF2": -0.34, "r²SCAN+rVV10": -0.45, "optB88-vdW": -0.31, "RPBE": -0.11, "range": "0.34 eV, 112% of their mean size (0.14 eV without RPBE)", "signs": "agree"}, "clean": {"rev-vdW-DF2": -0.5, "r²SCAN+rVV10": -0.62, "optB88-vdW": -0.47, "RPBE": -0.37}}, "rise_from_the_clean_face_eV": {"rev-vdW-DF2": 0.16, "r²SCAN+rVV10": 0.17, "optB88-vdW": 0.16, "RPBE": 0.26, "range": "0.10 eV, 53% of their mean size (0.01 eV without RPBE)", "signs": "agree"}, "in_rev-vdW-DF2": {"bonded": "H to 1 Ir", "bonded_on_the_clean_face": "H to 1 Ir", "bonds_to_the_slab_Å": {"H1–Ir(s)": [1.6]}, "bader_charge_e": -0.08, "work_function_eV": {"the_layer_alone": 3.47, "with_it": 3.48}, "wavenumbers_cm-1": "420 506 2144", "to_the_nearest_spectators_Å": ["H1–H(l) 2.23", "H1–H(l) 2.53", "H1–O(l) 2.57"], "structure_Å": "H1 0.00 0.00 1.46; Ir(s) -0.01 0.10 -0.13; H(l) -0.31 -1.64 2.94; H(l) 1.89 0.57 3.05; O(l) 0.92 2.37 1.85"}, "notes": ["Some of the clean face's values are from a cell of another width."], "run_times": ["a search for a fragment's layers with the learned potential PET-MAD (276 atoms): 7,503 s on 16 vCPUs (AMD EPYC).", "anneals by molecular dynamics, and relaxations with a learned potential, and not DFT (220 atoms): 168 s on one shared H100.", "relaxations with a learned potential, and not DFT, 2 runs (220 to 221 atoms): 4 to 5 s each on one shared H100.", "rev-vdW-DF2 relaxation of a slab in our DFT code, 9 runs (220 to 221 atoms): 328 to 1,401 s each on 16 vCPUs (AMD EPYC, Intel Xeon).", "a run of our DFT code that needed more memory (220 atoms): 724 s on 32 vCPUs (AMD EPYC).", "rev-vdW-DF2 single point on a slab in our DFT code, with a search for lower electronic states (220 atoms): 925 s on 60 vCPUs (Intel Xeon).", "a search for a fragment's poses with the learned potential PET-MAD (151 atoms): 114 s on 16 vCPUs (AMD EPYC).", "a search for a fragment's poses among spectators with the learned potential PET-MAD (221 atoms): 769 s on 16 vCPUs (AMD EPYC).", "rev-vdW-DF2 single point on a slab in our DFT code, with a search for lower electronic states, 3 runs (220 to 221 atoms): 1,159 to 3,268 s each on 32 vCPUs (AMD EPYC, Intel Xeon).", "r²SCAN+rVV10 single point on a slab in our DFT code, with a search for lower electronic states, 3 runs (220 to 221 atoms): 532 to 619 s each on 32 vCPUs (AMD EPYC, Intel Xeon).", "optB88-vdW single point on a slab in our DFT code, with a search for lower electronic states, 3 runs (220 to 221 atoms): 132 to 193 s each on 32 vCPUs (AMD EPYC, Intel Xeon).", "RPBE single point on a slab in our DFT code, with a search for lower electronic states, 3 runs (220 to 221 atoms): 119 to 905 s each on 32 vCPUs (AMD EPYC, Intel Xeon).", "rev-vdW-DF2 single point on a slab in our DFT code, with a search for lower electronic states, 2 runs (220 atoms): 176 to 333 s each on 16 vCPUs (AMD EPYC, Intel Xeon).", "rev-vdW-DF2 force constants of an adsorbate by finite differences in our DFT code (221 atoms): 454 s on 16 vCPUs (AMD EPYC)."]}